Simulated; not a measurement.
{"formula": "PbPuRuO6", "space_group": "P-31c", "property": "a calculation that gave no result", "of": {"calculation": "an absorption spectrum", "settings": {"gap": "HSE06", "wavelength": 589, "thickness": 500}}, "method": {"name": "an absorption spectrum, for the crystal as relaxed in r²SCAN", "program": "dft"}, "notes": ["The remaining notes are on the crystal's structure and ground state.", "A partly filled 5f shell has several states in r²SCAN, and a calculation can end in one that is up to 0.1 eV per atom above the lowest, with another gap and another ranking of the magnetic orders.", "The ground state leaves out spin–orbit coupling, which may narrow its gap.", "The ground state's two gaps alone don't show whether spin–orbit coupling has inverted the bands.", "With moments on an open 5f shell, the gap in r²SCAN was typically one to two thirds of HSE06's in our tests, both without spin–orbit coupling, which may narrow them.", "With spin–orbit coupling a gap in r²SCAN is usually too narrow, unless the bands are inverted, so it needn't be nearer the real one than the gap without.", "The magnetic orders were compared without spin–orbit coupling, which is strong on Ru, and can change which is lowest.", "r²SCAN can choose the wrong magnetic order, or give one to a crystal that really has none."], "caution": "The crystal's structure or ground state is in some doubt; see the notes after the results.", "structure": {"cell": {"a": 5.451, "c": 10.496}, "sites": [["Pb", "2b", 0, 0, 0], ["Pu", "2c", "1/3", "2/3", 0.25], ["Ru", "2d", "2/3", "1/3", 0.25], ["O", "12i", 0.023, 0.3819, 0.6456]], "relaxed_in": "r²SCAN", "starting_structure": "a calculated one from the Alexandria database"}, "ground_state": {"method": "r²SCAN", "program": "dft", "energy_above_hull_meV_per_atom": 82, "magnetic_order": "antiferromagnetic"}, "notes_on_the_results": {"notes": ["The electrons settled in another state when the spectrum was calculated.", "The remaining notes are on the crystal's structure and ground state.", "The ground state's moments on plutonium are the spins alone, without the orbital moments that spin–orbit coupling brings. The real moments on plutonium, and their order, may be quite different, or they may vanish."]}, "run_times": {"this_calculation": ["r²SCAN single point with independent-particle optics, stopped by an error (18 atoms, 192 k-points, 91 empty bands, spin-polarised): 2.1 min on 16 vCPUs (Intel Xeon).", "r²SCAN single point with independent-particle optics (18 atoms, 192 k-points, 1 k-point for the optics, 58 empty bands, spin-polarised): 2.3 min on 16 vCPUs (Intel Xeon).", "Together these used 70 vCPU-minutes."]}}